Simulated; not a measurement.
{"formula": "CsLiCl2", "space_group": "C2/c", "property": "electric field gradients and quadrupole couplings", "method": {"name": "r²SCAN+rVV10", "program": "dft", "known_error": "In our tests on 74 crystals, 83 quadrupole couplings of various elements lay typically 10% from the measured ones, and within 25% four times in five, though small ones can be far off."}, "notes": ["The gradients are for atoms at rest. Vzz is the tensor's principal value of largest size. A coupling is the size of eQVzz/h, for the isotope's tabulated quadrupole moment Q (Stone, IAEA, INDC(NDS)-0833, 2021). A site's number counts its element's sites in the structure's order.", "The remaining notes are on the crystal's structure and ground state.", "The gap of a halide in r²SCAN+rVV10 is typically 25 to 35% too narrow, by our tests."], "caution": "Some of these results are doubtful; see the notes after them.", "values": {"sites": {"Cs": {"Vzz_1e21_V_per_m2": 4.96, "asymmetry": 0.78, "isotope": "133Cs", "quadrupole_coupling_size_MHz": 0.412, "highest_NQR_line_MHz": 0.082}, "Li": {"Vzz_1e21_V_per_m2": 0.032, "asymmetry": 0.93, "isotope": "7Li", "quadrupole_coupling_size_MHz": 0.031, "highest_NQR_line_MHz": 0.018}, "Cl1": {"Vzz_1e21_V_per_m2": 2.02, "asymmetry": 0.7, "Vzz_axis": "towards a neighbouring Li", "isotope": "35Cl", "quadrupole_coupling_size_MHz": 3.98, "highest_NQR_line_MHz": 2.15}, "Cl2": {"Vzz_1e21_V_per_m2": -1.64, "asymmetry": 0.03, "Vzz_axis": "at 82° to its shortest bond (to Li)", "isotope": "35Cl", "quadrupole_coupling_size_MHz": 3.24, "highest_NQR_line_MHz": 1.62}, "Cl3": {"Vzz_1e21_V_per_m2": -1.33, "asymmetry": 0.94, "Vzz_axis": "at 76° to its shortest bond (to Li)", "isotope": "35Cl", "quadrupole_coupling_size_MHz": 2.63, "highest_NQR_line_MHz": 1.49}}}, "structure": {"cell": {"a": 7.164, "b": 13.422, "c": 9.691, "beta": 97.26}, "sites": [["Cs", "8f", 0.2216, 0.0983, 0.4364], ["Li", "8f", 0.2409, 0.1974, 0.8665], ["Cl", "4e", 0, 0.3168, 0.25], ["Cl", "4e", 0, 0.8969, 0.25], ["Cl", "8f", 0.2004, 0.3677, 0.9081]], "relaxed_in": "r²SCAN+rVV10", "starting_structure": "a calculated one from the Materials Project"}, "ground_state": {"method": "r²SCAN+rVV10", "program": "dft", "energy_above_hull_meV_per_atom": 2, "magnetic_order": "none"}, "notes_on_the_results": {"notes": ["By Löwdin's projections, Cl1's p orbital along the axis of Vzz holds 1.90 electrons, and the two across it 1.88 each on average; Cl2's p orbital along the axis of Vzz holds 1.88 electrons, and the two across it 1.88 each on average; Cl3's p orbital along the axis of Vzz holds 1.87 electrons, and the two across it 1.87 each on average. These counts move charge from anions to cations, so they compare only between sites with like neighbours, and to about 0.03 electron. In our tests an imbalance of under 0.2 electron followed the gradient poorly.", "Where the asymmetry is near 1, Vzz's sign and axis say little."]}, "run_times": {"this_property": ["r²SCAN+rVV10 single point with electric field gradients (16 atoms, 96 k-points): 7 s on 16 vCPUs (AMD EPYC).", "r²SCAN+rVV10 single point (16 atoms, 96 k-points): 12 s on 16 vCPUs (AMD EPYC).", "Together these used 5.1 vCPU-minutes."]}}